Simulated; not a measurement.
{"formula": "MgRuSi4", "space_group": "I4/mcm", "property": "Bader charges", "method": {"name": "r²SCAN, with Bader's analysis of the density", "program": "our DFT code", "known_error": "In our tests on over 100 crystals, our DFT code's and VASP's mean charges of an element differed by 0.01 e in the median, and by about 0.3 e at most, in perchlorates, where our DFT code's match a calculation with all the electrons."}, "notes": ["A Bader charge is not an oxidation state: in a salt it's usually smaller, and in an alloy it also counts how the atoms share the space.", "Our own script averages the atoms' charges, and gives any maximum of the density on a bond between two like atoms of a non-metal or metalloid to those atoms.", "Electrons between the atoms, as in an electride, count as an atom's unless the density has a maximum there."], "structure": {"cell": {"a": 5.971, "c": 10.435}, "sites": [["Mg", "4c", 0, 0, 0], ["Ru", "4a", 0, 0, 0.25], ["Si", "16l", 0.1421, 0.6421, 0.151]], "relaxed_in": "r²SCAN", "starting_structure": "a calculated one from the Alexandria database"}, "values": {"mean_charges_e": {"Mg": 1.62, "Ru": -1.31, "Si": -0.08}, "mean_basin_volumes_Å3": {"Mg": 5.4, "Ru": 18.6, "Si": 17.2}}, "ground_state": {"method": "r²SCAN", "program": "our DFT code", "energy_above_hull_meV_per_atom": 135, "magnetic_order": "none"}, "run_times": {"this_property": ["Our DFT code, r²SCAN single point with Bader charges (12 atoms, 600 k-points): 32 s on 4 vCPUs (AMD EPYC)."]}}